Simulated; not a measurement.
{"material": "amorphous SiO₂/largely crystalline HfO₂ with an oxide layer of 75% Lu and 25% Ti", "family": "dipole layers between amorphous silica and largely crystalline hafnia", "design": {"dopant": "Lu", "codopant": "Ti", "share": 25}, "added_cations_1e14_per_cm2": {"Lu": 5.44, "Ti": 1.81}, "method": "Learned potentials made this structure. NEP89 quenched the two films, and PET-MAD relaxed them, and then, with every mass set to 25 u, melted the middle of the stack at 5000 K, held it at 3200 K for 4.5 ps, cooled it to 1400 K in 9 ps and then to 100 K, and relaxed it. r²SCAN at 500 eV (PAW, Γ point, dipole correction) then relaxed it for up to 12 steps, towards 0.12 eV/Å. Atoms tagged 0 stayed where the potentials put them, and those tagged 2 moved as one body. The undoped stacks' and crystalline oxides' values were calculated beforehand in the DFT code, with the same PAW files. A threshold shift is the vacuum step of a blank, which is the same stack with a layer of HfO₂, less this stack's.", "check_against_measurements": "This method missed its check: for six elements, differences between mean shifts were 0.32 V off, where 0.25 was allowed and predicting no change gives 0.44. That supports a large change's direction, and not its size. The other quantities are unchecked. No measured shift was compared for Lu. Measured with Ti alone, in other stacks: about +0.25 V for 1 nm of its oxide (Maeng et al., Applied Physics Letters 96, 082905, 2010).", "limits": "There is no silicon channel, gate metal or fixed charge, and the layer was put at the interface by hand. The potentials have no explicit long-range electrostatics. PET-MAD's energies favour large dipoles more than r²SCAN's do, so it probably exaggerates differences between layers. The slab's free faces can set its gap. The melt's height is fixed by an assumed volume for each oxide, which the added thickness mostly repeats.", "note": "This is one small glass. Its step scatters from glass to glass by 0.6 to 1.2 V, depending on the layer, so only the mean of many is a prediction. A state's shares are as the DFT code divides it among the atoms, and another division would give other shares.", "zero_of_the_shifts": "The blank only adds HfO₂ to HfO₂, which should shift nothing, yet its vacuum step lies 0.26 ± 0.05 V from that of the stack with no layer, for an unknown cause. So the zero of these shifts is unsure by about that much, and those from the blank were mostly more negative than the measured ones. This layer's mean shift is negative from the blank and positive from the stack with no layer, so the calculation doesn't show which way it moves a threshold.", "threshold_shift_of_all_cells_V": {"mean": -0.221, "standard_error": 0.071, "cells": 128, "mean_from_the_stack_with_no_layer": 0.044}, "r2SCAN": {"vacuum_step_hafnia_less_silica_eV": -1.267, "slab_gap_eV": 3.197, "highest_filled_state_shares": {"O": 0.91, "Si": 0.01, "Hf": 0.02, "Ti": 0.0, "Lu": 0.07}, "lowest_empty_state_shares": {"O": 0.2, "Si": 0.01, "Hf": 0.04, "Ti": 0.76, "Lu": 0.0}, "threshold_shift_V": -0.023, "largest_force_left_eV_per_angstrom": 1.1, "dopants": {"Lu": {"effective_coordination_number": 5.31, "oxygen_bond_angstrom": 2.199, "share_of_its_oxygens_on_Si": 0.62, "share_of_its_oxygens_on_Hf": 0.46}, "Ti": {"effective_coordination_number": 4.62, "oxygen_bond_angstrom": 1.909, "share_of_its_oxygens_on_Si": 0.2, "share_of_its_oxygens_on_Hf": 0.9}}, "Si_O_Si_bridges": 41, "oxygens_on_one_Si": 14, "O_O_bonds": 0}, "structure_from_the_learned_potentials": {"cell_angstrom": [10.5, 10.5, 29.0], "elements": "O Si O Si O O O Si Si Si Si O O O O O O O Si O O O O O O O O Si Si O O O Si Si Si Si O O O O O Si O Si Si O O Si O O O Si Si Si O O Si O O O O O O O O O O Si Si O O Si O O O Hf Hf O O O O Hf Hf O O Hf O O O Hf Hf O Hf O O O O O O Hf Hf Hf O Hf Hf O O O O O O O O O Hf Hf Hf O O O O Hf Hf O O O Hf O O Hf O Hf Hf O Hf O O O O Hf O O O O O O O Ti O Ti O O Lu O O Lu Lu O O Lu Lu O O Lu O", "tags": "000111001000100001110011001000101100001100001110000111111100111110111110122111221122221221111121112222111211111111122221222222111121212122122222111111111111111111111", "positions_angstrom": [[5.39, 8.342, 5.736], [2.246, 3.444, 5.82], [2.34, 6.485, 7.804], [2.496, 8.216, 11.608], [9.114, 5.22, 10.603], [4.657, 0.236, 11.318], [1.194, 2.421, 5.102], [0.856, 8.887, 6.318], [7.894, 4.333, 9.983], [4.861, 2.137, 6.434], [2.404, 6.354, 6.175], [0.125, 1.775, 7.427], [9.74, 9.595, 10.285], [1.341, 10.381, 5.881], [5.27, 7.155, 8.052], [6.27, 3.005, 6.446], [5.158, 4.375, 8.295], [3.518, 3.566, 10.203], [2.122, 3.068, 10.878], [7.81, 4.167, 13.273], [3.773, 2.955, 5.527], [7.704, 4.504, 8.33], [9.972, 0.437, 12.662], [6.578, 9.201, 12.623], [3.962, 6.274, 5.806], [1.108, 8.76, 7.916], [2.547, 8.018, 9.998], [6.443, 4.4, 7.299], [5.823, 9.786, 6.35], [7.312, 9.922, 5.761], [7.419, 0.261, 10.176], [1.628, 7.661, 5.58], [6.492, 4.846, 12.609], [7.071, 1.716, 10.766], [0.986, 2.712, 8.408], [5.941, 8.342, 8.907], [6.418, 5.698, 6.307], [5.719, 9.681, 7.978], [3.941, 8.52, 12.377], [1.433, 9.431, 11.889], [4.353, 1.982, 7.986], [0.433, 1.247, 5.924], [5.031, 0.62, 5.876], [8.786, 10.09, 6.314], [10.288, 9.58, 11.829], [5.355, 8.362, 10.375], [10.247, 3.367, 14.106], [1.553, 7.498, 8.818], [9.752, 8.802, 6.051], [9.444, 0.815, 5.462], [1.853, 4.984, 5.485], [4.742, 3.738, 14.811], [0.15, 5.086, 10.128], [5.235, 9.32, 11.684], [2.328, 2.23, 12.227], [1.206, 4.408, 11.189], [9.013, 4.427, 14.315], [5.735, 2.391, 10.119], [0.121, 3.906, 9.055], [8.699, 10.322, 7.929], [7.581, 8.322, 9.159], [6.658, 4.816, 10.978], [5.21, 3.962, 13.148], [0.466, 6.57, 9.578], [1.548, 2.021, 9.752], [2.088, 3.343, 7.419], [2.131, 6.918, 12.467], [8.395, 9.729, 9.39], [4.652, 3.078, 9.146], [8.223, 2.771, 10.294], [6.83, 1.688, 12.358], [5.295, 6.881, 6.45], [3.625, 2.642, 14.57], [7.684, 0.574, 23.894], [7.356, 9.324, 22.08], [4.876, 9.117, 19.789], [7.14, 0.49, 18.256], [0.757, 7.815, 20.265], [10.124, 0.579, 23.843], [4.827, 9.331, 21.884], [3.722, 6.384, 18.107], [2.022, 0.558, 18.358], [0.993, 4.074, 22.369], [2.433, 4.073, 23.895], [4.874, 7.579, 23.842], [8.829, 5.825, 23.469], [0.565, 2.068, 18.21], [7.684, 4.074, 23.898], [2.106, 2.324, 22.081], [9.749, 2.06, 19.768], [10.257, 2.842, 16.53], [6.26, 4.334, 20.317], [8.01, 5.536, 19.842], [5.631, 9.643, 17.977], [2.434, 0.574, 23.895], [6.774, 0.596, 16.209], [4.295, 5.16, 15.405], [8.546, 0.497, 19.887], [7.356, 2.326, 22.082], [3.578, 5.824, 23.47], [3.579, 9.323, 23.469], [6.243, 4.076, 22.37], [8.597, 9.578, 17.853], [2.026, 7.691, 18.796], [9.698, 9.112, 19.674], [2.106, 9.324, 22.081], [1.122, 6.416, 17.608], [5.97, 7.382, 20.142], [8.552, 2.28, 17.788], [3.3, 1.59, 19.361], [6.206, 6.331, 13.189], [10.393, 1.054, 15.624], [0.626, 9.329, 18.048], [2.249, 6.524, 15.098], [4.822, 2.649, 19.813], [0.992, 0.575, 22.37], [8.83, 2.325, 23.471], [10.124, 4.08, 23.839], [10.078, 2.332, 21.885], [0.607, 8.763, 15.135], [7.684, 7.574, 23.895], [0.994, 7.575, 22.367], [8.829, 9.324, 23.47], [2.433, 7.573, 23.893], [10.078, 9.334, 21.883], [10.077, 5.833, 21.884], [2.523, 5.423, 16.675], [0.697, 0.56, 20.232], [9.292, 4.045, 19.873], [9.843, 9.671, 16.211], [2.106, 5.823, 22.081], [4.78, 10.227, 16.075], [6.243, 7.575, 22.369], [4.678, 8.431, 15.373], [6.243, 0.574, 22.369], [7.245, 5.05, 18.006], [7.356, 5.824, 22.083], [10.125, 7.58, 23.84], [1.413, 3.819, 16.356], [3.579, 2.324, 23.471], [4.828, 2.33, 21.887], [4.874, 4.079, 23.842], [4.874, 0.576, 23.841], [4.827, 5.833, 21.885], [8.67, 4.03, 15.88], [3.436, 7.397, 20.337], [6.093, 3.334, 15.607], [4.478, 5.984, 19.847], [3.129, 9.412, 18.886], [7.13, 3.511, 17.139], [5.118, 0.435, 14.19], [9.695, 8.219, 12.496], [7.2, 0.396, 14.08], [6.032, 2.39, 18.216], [8.698, 7.397, 19.694], [0.841, 1.636, 13.68], [7.892, 7.719, 13.485], [8.342, 9.207, 14.896], [3.715, 4.315, 19.781], [4.524, 1.803, 12.692], [0.625, 7.121, 13.954], [5.875, 0.482, 20.17], [3.005, 0.445, 16.626], [4.088, 6.966, 14.107], [9.302, 6.015, 14.209]]}, "structure_after_r2SCAN": {"cell_angstrom": [10.5, 10.5, 29.0], "elements": "O Si O Si O O O Si Si Si Si O O O O O O O Si O O O O O O O O Si Si O O O Si Si Si Si O O O O O Si O Si Si O O Si O O O Si Si Si O O Si O O O O O O O O O O Si Si O O Si O O O Hf Hf O O O O Hf Hf O O Hf O O O Hf Hf O Hf O O O O O O Hf Hf Hf O Hf Hf O O O O O O O O O Hf Hf Hf O O O O Hf Hf O O O Hf O O Hf O Hf Hf O Hf O O O O Hf O O O O O O O Ti O Ti O O Lu O O Lu Lu O O Lu Lu O O Lu O", "tags": "000111001000100001110011001000101100001100001110000111111100111110111110122111221122221221111121112222111211111111122221222222111121212122122222111111111111111111111", "positions_angstrom": [[5.39, 8.342, 5.736], [2.246, 3.444, 5.82], [2.34, 6.485, 7.804], [2.42, 8.162, 11.604], [9.042, 5.26, 10.573], [4.458, 0.141, 11.113], [1.194, 2.421, 5.102], [0.856, 8.887, 6.318], [7.803, 4.393, 9.991], [4.861, 2.137, 6.434], [2.404, 6.354, 6.175], [0.125, 1.775, 7.427], [9.637, 9.874, 10.454], [1.341, 10.381, 5.881], [5.27, 7.155, 8.052], [6.27, 3.005, 6.446], [5.158, 4.375, 8.295], [3.366, 3.617, 10.133], [1.975, 3.128, 10.873], [7.549, 4.132, 13.154], [3.773, 2.955, 5.527], [7.704, 4.504, 8.33], [10.376, 0.555, 12.949], [6.412, 9.239, 12.488], [3.962, 6.274, 5.806], [1.108, 8.76, 7.916], [2.549, 7.908, 10.01], [6.443, 4.4, 7.299], [5.823, 9.786, 6.35], [7.312, 9.922, 5.761], [7.274, 0.358, 10.072], [1.628, 7.661, 5.58], [6.263, 4.891, 12.522], [6.931, 1.759, 10.759], [0.986, 2.712, 8.408], [5.941, 8.342, 8.907], [6.418, 5.698, 6.307], [5.719, 9.681, 7.978], [3.872, 8.405, 12.341], [1.451, 9.428, 11.775], [4.353, 1.982, 7.986], [0.433, 1.247, 5.924], [5.031, 0.62, 5.876], [8.786, 10.09, 6.314], [10.358, 9.776, 11.965], [5.284, 8.268, 10.333], [9.962, 3.368, 14.169], [1.553, 7.498, 8.818], [9.752, 8.802, 6.051], [9.444, 0.815, 5.462], [1.853, 4.984, 5.485], [4.536, 3.663, 14.639], [0.079, 5.123, 10.09], [5.06, 9.261, 11.587], [2.183, 2.338, 12.235], [1.101, 4.485, 11.196], [8.735, 4.44, 14.194], [5.538, 2.439, 10.226], [0.121, 3.906, 9.055], [8.699, 10.322, 7.929], [7.576, 8.392, 9.235], [6.519, 4.929, 10.895], [4.923, 4.024, 12.994], [0.399, 6.599, 9.523], [1.489, 2.013, 9.765], [2.088, 3.343, 7.419], [2.004, 6.909, 12.522], [8.37, 9.831, 9.435], [4.55, 3.117, 9.134], [8.072, 2.832, 10.339], [6.631, 1.658, 12.33], [5.295, 6.881, 6.45], [3.408, 2.563, 14.448], [6.821, 0.603, 23.532], [6.493, 9.353, 21.719], [4.043, 9.144, 19.42], [6.4, 0.453, 17.998], [-0.012, 7.81, 19.911], [9.262, 0.608, 23.481], [3.964, 9.359, 21.522], [3.3, 6.748, 17.73], [1.251, 0.654, 17.976], [0.13, 4.103, 22.007], [1.57, 4.102, 23.534], [4.011, 7.607, 23.481], [7.967, 5.853, 23.107], [0.019, 2.436, 18.217], [6.821, 4.103, 23.536], [1.244, 2.353, 21.72], [8.946, 2.121, 19.458], [9.833, 2.963, 16.412], [5.341, 4.415, 19.959], [7.217, 5.647, 19.564], [4.882, 9.632, 17.682], [1.571, 0.602, 23.534], [6.02, 0.528, 16.011], [4.143, 4.991, 15.448], [7.756, 0.527, 19.63], [6.493, 2.354, 21.72], [2.715, 5.852, 23.108], [2.716, 9.351, 23.107], [5.38, 4.104, 22.009], [7.948, 9.645, 17.557], [1.249, 7.685, 18.424], [8.956, 9.185, 19.38], [1.243, 9.353, 21.719], [0.709, 5.946, 17.55], [5.19, 7.401, 19.799], [7.988, 2.269, 17.503], [2.625, 1.58, 18.924], [6.019, 6.356, 13.154], [10.018, 1.076, 15.801], [-0.075, 9.304, 17.828], [1.96, 6.118, 15.079], [4.123, 2.706, 19.362], [0.13, 0.603, 22.008], [7.967, 2.353, 23.109], [9.262, 4.108, 23.478], [9.216, 2.36, 21.523], [0.193, 8.503, 15.336], [6.822, 7.603, 23.533], [0.131, 7.603, 22.006], [7.966, 9.353, 23.108], [1.571, 7.601, 23.532], [9.215, 9.362, 21.522], [9.214, 5.862, 21.522], [2.266, 5.071, 16.721], [-0.115, 0.532, 19.85], [8.396, 4.08, 19.612], [9.357, 9.672, 16.041], [1.243, 5.851, 21.719], [4.048, 10.222, 15.777], [5.38, 7.603, 22.008], [3.912, 8.407, 15.241], [5.38, 0.602, 22.007], [6.557, 5.126, 17.711], [6.494, 5.852, 21.721], [9.262, 7.608, 23.478], [1.256, 3.401, 16.054], [2.716, 2.352, 23.109], [3.966, 2.359, 21.525], [4.011, 4.107, 23.48], [4.012, 0.604, 23.48], [3.964, 5.862, 21.524], [8.296, 4.211, 15.782], [2.612, 7.377, 19.962], [5.928, 3.125, 15.265], [3.797, 6.072, 19.359], [2.336, 9.477, 18.498], [6.691, 3.553, 16.909], [4.592, 0.285, 13.886], [9.696, 8.389, 12.559], [6.699, 0.356, 14.026], [5.473, 2.422, 17.927], [7.907, 7.47, 19.404], [1.197, 1.876, 14.217], [7.765, 7.765, 13.244], [7.919, 9.225, 14.712], [3.107, 4.352, 18.58], [4.305, 1.764, 12.396], [0.436, 7.021, 13.99], [5.069, 0.507, 19.826], [2.205, 0.557, 16.156], [3.782, 6.774, 14.057], [9.054, 6.011, 13.979]]}, "run_times": ["melt and quench of 2 cells with the learned potential PET-MAD, 64 runs (165 atoms): 2,186 to 5,502 s each on 4 vCPUs (AMD EPYC, Intel Xeon).", "r²SCAN relaxation, 128 runs (165 atoms): 105 to 862 s each on 16 vCPUs (AMD EPYC, Intel Xeon).", "HSE06 single point, 4 runs (165 atoms): 472 to 562 s each on 16 vCPUs (AMD EPYC)."]}